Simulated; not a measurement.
{"series": "Core levels after adsorption of water and the alcohols, ROH, on dried amorphous SiO₂, with strained, exposed Si and 1.4 free OH per nm²", "what_changes": "the group R", "about": "These values are gathered from the members' own records, and the series may have further members that aren't given here. A pair of members is compared in the methods that have both. The methods disagree on it if two put it in opposite orders, each by more than any stated margin, and it's otherwise too close to tell if one is within that margin. Signs are counted likewise. A percentage is null where the mean size is within the margin. Agreement between methods doesn't show that they're right.", "quantities": [{"quantity": "O 1s binding energy from the clean face's vacuum level, in eV", "methods_and_checks": ["Plane-wave PAW DFT in VASP 6.6.1, as the difference of total energies with and without a core hole, corrected on a surface for the hole's periodic images. Each functional takes the same structure, which r²SCAN+rVV10 in our DFT code relaxed, mostly from a learned potential's proposal. Each element's binding energies are tied to one measured line, so the functionals' agreement on their size shows little, and it's their changes between members that test them. The runs have a frozen core, and on our test molecules r²SCAN's 2p shifts of Al, Si, P and S were on average 6 to 7% larger than all-electron PySCF's, by up to 0.6 eV, and some metals' were off by as large a share or more. A small shift whose initial- and final-state parts nearly cancel can be off by a larger one. A member with unlike atoms of an element gives the sort that its note names. Unless the quantity names an element, that atom can be of another element from one member to the next, as the one that binds comes first. Outside metals each face has its own zero, its vacuum level, so a change of binding energy between faces includes that of their potentials, and spectra wouldn't show it as it stands. Members can differ in their site and coverage, and their own records have the known errors."], "members": [{"member": "H2O", "note": "1s of O in H2O, bonded to 2 H, and to Si of the surface; its sort is unchecked against measurements", "r²SCAN": 541.67, "HSE06": 541.68, "PBEsol": 541.53}, {"member": "MeOH", "note": "1s of O in MeOH, bonded to H and C, and to Si of the surface; its sort is unchecked against measurements", "r²SCAN": 541.53, "HSE06": 541.54, "PBEsol": 541.5}, {"member": "EtOH", "note": "1s of O in EtOH, bonded to H and C, and to Si of the surface; its sort is unchecked against measurements", "r²SCAN": 541.19, "HSE06": 541.21, "PBEsol": 541.16}, {"member": "iPrOH", "note": "1s of O in iPrOH, bonded to H and C, and to Si of the surface; its sort is unchecked against measurements", "r²SCAN": 541.05, "HSE06": 541.07, "PBEsol": 541.02}, {"member": "BuOH", "note": "1s of O in BuOH, bonded to H and C, and to Si of the surface; its sort is unchecked against measurements", "r²SCAN": 541.03, "HSE06": 541.05, "PBEsol": 541.0}], "agreement": {"margin": 0.1, "all methods": {"on_each_member's_sign": {"agree": 5, "disagree": 0}, "on_each_pair's_order": {"agree": 8, "disagree": 0, "too_close_to_tell": 2}}, "HSE06 against r²SCAN": {"on_each_member's_sign": {"agree": 5, "disagree": 0}, "on_each_pair's_order": {"agree": 9, "disagree": 0, "too_close_to_tell": 1}, "mean_difference": 0.016, "mean_absolute_difference_as_percent_of_the_mean_size": 0.0, "mean_absolute_difference_in_changes_between_members_as_percent_of_their_mean_size": 1.7}, "PBEsol against r²SCAN": {"on_each_member's_sign": {"agree": 5, "disagree": 0}, "on_each_pair's_order": {"agree": 8, "disagree": 0, "too_close_to_tell": 2}, "mean_difference": -0.052, "mean_absolute_difference_as_percent_of_the_mean_size": 0.0, "mean_absolute_difference_in_changes_between_members_as_percent_of_their_mean_size": 12.5}}}, {"quantity": "shift of the named atom's line from the free molecule's, in eV", "methods_and_checks": ["Plane-wave PAW DFT in VASP 6.6.1, as the difference of total energies with and without a core hole, corrected on a surface for the hole's periodic images. Each functional takes the same structure, which r²SCAN+rVV10 in our DFT code relaxed, mostly from a learned potential's proposal. Each element's binding energies are tied to one measured line, so the functionals' agreement on their size shows little, and it's their changes between members that test them. The runs have a frozen core, and on our test molecules r²SCAN's 2p shifts of Al, Si, P and S were on average 6 to 7% larger than all-electron PySCF's, by up to 0.6 eV, and some metals' were off by as large a share or more. A small shift whose initial- and final-state parts nearly cancel can be off by a larger one. A member with unlike atoms of an element gives the sort that its note names. Unless the quantity names an element, that atom can be of another element from one member to the next, as the one that binds comes first. Outside metals each face has its own zero, its vacuum level, so a change of binding energy between faces includes that of their potentials, and spectra wouldn't show it as it stands. Members can differ in their site and coverage, and their own records have the known errors."], "members": [{"member": "H2O", "note": "1s of O in H2O, bonded to 2 H, and to Si of the surface; counted from free H2O's O bonded to 2 H; its sort is unchecked against measurements", "r²SCAN": 1.77, "HSE06": 1.78, "PBEsol": 1.63}, {"member": "MeOH", "note": "1s of O in MeOH, bonded to H and C, and to Si of the surface; counted from free MeOH's O bonded to H and C; its sort is unchecked against measurements", "r²SCAN": 2.43, "HSE06": 2.44, "PBEsol": 2.32}, {"member": "EtOH", "note": "1s of O in EtOH, bonded to H and C, and to Si of the surface; counted from free EtOH's O bonded to H and C; its sort is unchecked against measurements", "r²SCAN": 2.43, "HSE06": 2.45, "PBEsol": 2.33}, {"member": "iPrOH", "note": "1s of O in iPrOH, bonded to H and C, and to Si of the surface; counted from free iPrOH's O bonded to H and C; its sort is unchecked against measurements", "r²SCAN": 2.56, "HSE06": 2.58, "PBEsol": 2.45}, {"member": "BuOH", "note": "1s of O in BuOH, bonded to H and C, and to Si of the surface; counted from free BuOH's O bonded to H and C; its sort is unchecked against measurements", "r²SCAN": 2.39, "HSE06": 2.41, "PBEsol": 2.29}], "agreement": {"margin": 0.1, "all methods": {"on_each_member's_sign": {"agree": 5, "disagree": 0}, "on_each_pair's_order": {"agree": 7, "disagree": 0, "too_close_to_tell": 3}}, "HSE06 against r²SCAN": {"on_each_member's_sign": {"agree": 5, "disagree": 0}, "on_each_pair's_order": {"agree": 7, "disagree": 0, "too_close_to_tell": 3}, "mean_difference": 0.016, "mean_absolute_difference_as_percent_of_the_mean_size": 0.7, "mean_absolute_difference_in_changes_between_members_as_percent_of_their_mean_size": 1.9}, "PBEsol against r²SCAN": {"on_each_member's_sign": {"agree": 5, "disagree": 0}, "on_each_pair's_order": {"agree": 7, "disagree": 0, "too_close_to_tell": 3}, "mean_difference": -0.112, "mean_absolute_difference_as_percent_of_the_mean_size": 4.8, "mean_absolute_difference_in_changes_between_members_as_percent_of_their_mean_size": 5.6}}}, {"quantity": "shift from the substrate's own line, of a surface atom that the species has changed, in eV", "methods_and_checks": ["Plane-wave PAW DFT in VASP 6.6.1, as the difference of total energies with and without a core hole, corrected on a surface for the hole's periodic images. Each functional takes the same structure, which r²SCAN+rVV10 in our DFT code relaxed, mostly from a learned potential's proposal. Each element's binding energies are tied to one measured line, so the functionals' agreement on their size shows little, and it's their changes between members that test them. The runs have a frozen core, and on our test molecules r²SCAN's 2p shifts of Al, Si, P and S were on average 6 to 7% larger than all-electron PySCF's, by up to 0.6 eV, and some metals' were off by as large a share or more. A small shift whose initial- and final-state parts nearly cancel can be off by a larger one. A member with unlike atoms of an element gives the sort that its note names. Unless the quantity names an element, that atom can be of another element from one member to the next, as the one that binds comes first. Outside metals each face has its own zero, its vacuum level, so a change of binding energy between faces includes that of their potentials, and spectra wouldn't show it as it stands. Members can differ in their site and coverage, and their own records have the known errors."], "members": [{"member": "H2O", "note": "2p3/2 of surface Si bonded to 4 O, and to O of the species; its sort is unchecked against measurements", "r²SCAN": 0.66, "HSE06": 0.69, "PBEsol": 0.65}, {"member": "MeOH", "note": "2p3/2 of surface Si bonded to 4 O, and to O of the species; its sort is unchecked against measurements", "r²SCAN": 0.8, "HSE06": 0.84, "PBEsol": 0.76}, {"member": "EtOH", "note": "2p3/2 of surface Si bonded to 4 O, and to O of the species; its sort is unchecked against measurements", "r²SCAN": 0.77, "HSE06": 0.81, "PBEsol": 0.73}, {"member": "iPrOH", "note": "2p3/2 of surface Si bonded to 4 O, and to O of the species; its sort is unchecked against measurements", "r²SCAN": 0.76, "HSE06": 0.8, "PBEsol": 0.72}, {"member": "BuOH", "note": "2p3/2 of surface Si bonded to 4 O, and to O of the species; its sort is unchecked against measurements", "r²SCAN": 0.7, "HSE06": 0.74, "PBEsol": 0.66}], "agreement": {"margin": 0.1, "all methods": {"on_each_member's_sign": {"agree": 5, "disagree": 0}, "on_each_pair's_order": {"agree": 1, "disagree": 0, "too_close_to_tell": 9}}, "HSE06 against r²SCAN": {"on_each_member's_sign": {"agree": 5, "disagree": 0}, "on_each_pair's_order": {"agree": 2, "disagree": 0, "too_close_to_tell": 8}, "mean_difference": 0.038, "mean_absolute_difference_as_percent_of_the_mean_size": 5.1, "mean_absolute_difference_in_changes_between_members_as_percent_of_their_mean_size": null}, "PBEsol against r²SCAN": {"on_each_member's_sign": {"agree": 5, "disagree": 0}, "on_each_pair's_order": {"agree": 1, "disagree": 0, "too_close_to_tell": 9}, "mean_difference": -0.034, "mean_absolute_difference_as_percent_of_the_mean_size": 4.6, "mean_absolute_difference_in_changes_between_members_as_percent_of_their_mean_size": null}}}, {"quantity": "C 1s binding energy from the clean face's vacuum level, in eV", "methods_and_checks": ["Plane-wave PAW DFT in VASP 6.6.1, as the difference of total energies with and without a core hole, corrected on a surface for the hole's periodic images. Each functional takes the same structure, which r²SCAN+rVV10 in our DFT code relaxed, mostly from a learned potential's proposal. Each element's binding energies are tied to one measured line, so the functionals' agreement on their size shows little, and it's their changes between members that test them. The runs have a frozen core, and on our test molecules r²SCAN's 2p shifts of Al, Si, P and S were on average 6 to 7% larger than all-electron PySCF's, by up to 0.6 eV, and some metals' were off by as large a share or more. A small shift whose initial- and final-state parts nearly cancel can be off by a larger one. A member with unlike atoms of an element gives the sort that its note names. Unless the quantity names an element, that atom can be of another element from one member to the next, as the one that binds comes first. Outside metals each face has its own zero, its vacuum level, so a change of binding energy between faces includes that of their potentials, and spectra wouldn't show it as it stands. Members can differ in their site and coverage, and their own records have the known errors."], "members": [{"member": "MeOH", "note": "1s of C in MeOH, bonded to 3 H and O; its sort is unchecked against measurements", "r²SCAN": 293.76, "HSE06": 293.83, "PBEsol": 293.61}, {"member": "EtOH", "note": "1s of C in EtOH, bonded to 2 H, O and C; its sort is unchecked against measurements", "r²SCAN": 293.6, "HSE06": 293.69, "PBEsol": 293.5}, {"member": "iPrOH", "note": "1s of C in iPrOH, bonded to H, O and 2 C; its sort is unchecked against measurements", "r²SCAN": 293.63, "HSE06": 293.75, "PBEsol": 293.58}, {"member": "BuOH", "note": "1s of C in BuOH, bonded to 2 H, O and C; its sort is unchecked against measurements", "r²SCAN": 293.22, "HSE06": 293.33, "PBEsol": 293.13}], "agreement": {"margin": 0.1, "all methods": {"on_each_member's_sign": {"agree": 4, "disagree": 0}, "on_each_pair's_order": {"agree": 4, "disagree": 0, "too_close_to_tell": 2}}, "HSE06 against r²SCAN": {"on_each_member's_sign": {"agree": 4, "disagree": 0}, "on_each_pair's_order": {"agree": 4, "disagree": 0, "too_close_to_tell": 2}, "mean_difference": 0.0975, "mean_absolute_difference_as_percent_of_the_mean_size": 0.0, "mean_absolute_difference_in_changes_between_members_as_percent_of_their_mean_size": 10.3}, "PBEsol against r²SCAN": {"on_each_member's_sign": {"agree": 4, "disagree": 0}, "on_each_pair's_order": {"agree": 4, "disagree": 0, "too_close_to_tell": 2}, "mean_difference": -0.0975, "mean_absolute_difference_as_percent_of_the_mean_size": 0.0, "mean_absolute_difference_in_changes_between_members_as_percent_of_their_mean_size": 18.8}}}]}